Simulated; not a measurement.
{"formula": "Rh3IrGa4", "space_group": "P4/mmm", "property": "Bader charges", "method": {"name": "r²SCAN, with Bader's analysis of the density", "program": "our DFT code", "known_error": "In our tests on over 100 crystals, our DFT code's and VASP's mean charges of an element differed by 0.01 e in the median, and by about 0.3 e at most, in perchlorates, where our DFT code's match a calculation with all the electrons."}, "notes": ["Sites are numbered by element in the order of the structure's list, and are given only where an element's atoms differ by 0.05 e or more.", "A Bader charge is not an oxidation state: in a salt it's usually smaller, and in an alloy it also counts how the atoms share the space.", "Our own script averages the atoms' charges, and gives any maximum of the density on a bond between two like atoms of a non-metal or metalloid to those atoms.", "Electrons between the atoms, as in an electride, count as an atom's unless the density has a maximum there.", "The values leave out spin–orbit coupling."], "structure": {"cell": {"a": 4.261, "c": 5.999}, "sites": [["Rh", "1a", 0, 0, 0], ["Rh", "1b", 0, 0, 0.5], ["Rh", "1c", 0.5, 0.5, 0], ["Ir", "1d", 0.5, 0.5, 0.5], ["Ga", "4i", 0, 0.5, 0.2483]], "relaxed_in": "r²SCAN", "starting_structure": "a calculated one from the Alexandria database"}, "values": {"mean_charges_e": {"Rh": -0.62, "Ir": -1.02, "Ga": 0.72}, "charges_of_unlike_sites_e": {"Rh1": -0.68, "Rh2": -0.57, "Rh3": -0.61}, "mean_basin_volumes_Å3": {"Rh": 16.1, "Ir": 18.5, "Ga": 10.5}}, "ground_state": {"method": "r²SCAN", "program": "our DFT code", "energy_above_hull_meV_per_atom": 0, "magnetic_order": "none"}, "run_times": {"this_property": ["Our DFT code, r²SCAN single point with Bader charges (8 atoms, 768 k-points): 23 s on 4 vCPUs (AMD EPYC)."]}}